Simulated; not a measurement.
{"material": "amorphous Al₉₃Ti₇ oxide", "family": "amorphous high-κ oxides", "design": {"base": "Al", "second": "Ti", "second_percent": 7, "third": null, "third_percent": 0, "fourth": null, "fourth_percent": 0, "nitrogen": 0}, "nominal_atomic_percent": {"Al": 36.69, "O": 60.55, "Ti": 2.76}, "method": "One cell of this glass, which learned potentials quenched from the melt and DFT then relaxed. One cell's values scatter about the glass's. Springs kept the hot anions from pairing. So fast a quench leaves more disorder than a real glass has, and the composition may really crystallise or unmix. VASP then calculated the cells in r²SCAN+rVV10 at one k-point, without spin. A cell counts as relaxed if no force is over 0.15 eV/Å. A learned potential proposes how the ions follow a strain or a field, and directions in which it slides are pinned. That can leave one cell's modulus a fifth too high. The moduli are Voigt's averages, an upper bound. Neighbours are counted within 1.32 times the cation's usual distance to its three nearest anions, and their means are over the cations. The mean bond length averages each kind of bond's median. The formation energy is from the elements' crystals and molecules, whose runs had their own cutoff and k-meshes, with no correction. The electrons' responses are plain r²SCAN's. The spectrum is of independent electrons on a finer mesh, with the empty bands raised by HSE06's shift. Tauc's line is fitted where α is 30,000 to 100,000 per cm, and no gap is given where it ends well below the cells' lowest transitions. The index is at 633 nm, from ε∞ in a finite field, with that spectrum's dispersion.", "check_against_measurements": {"summary": "Against measurements on dense films and bulk glasses of oxides and oxynitrides, this method's mean error, and its root-mean-square error in a change, were: density 1% low and 5% (45 cases); Young's modulus 18% low and 21% (29 cases); index 1% high and 3% (34 cases); dielectric constant κ 3% low and 37% (76 cases); Tauc gap 13% low and 23% (31 cases, and 1 with no value). Over amorphous materials of all sorts, they were 1% high and 2% for 50 bond lengths, and 1% high and 13% for 53 coordination numbers. No formation energy or thermal conductivity was compared.", "properties": {"density": {"bar": "met", "least_change_taken_as_resolved": "12%"}, "Young's modulus": {"bar": "missed, with an error in a change of 21% (23% among films), against a bar of 11% and 64% for predicting no change", "least_change_taken_as_resolved": "26%"}, "refractive index": {"bar": "missed, with an error in a change of 4.1% among films, against a bar of 3.5% and 19% for predicting no change", "least_change_taken_as_resolved": "7%"}, "dielectric constant κ": {"bar": "missed, with an error in a change of 37% (45% among films), against a bar of 15% and 90% for predicting no change", "least_change_taken_as_resolved": "57%"}, "Tauc gap": {"bar": "missed, with an error in a change of 23%, against a bar of 9% and 39% for predicting no change", "least_change_taken_as_resolved": "26%"}, "mean bond length": {"bar": "missed, with an error in a change of 2.7% among films, against a bar of 2% and 22% for predicting no change", "least_change_taken_as_resolved": "4%"}, "mean coordination number": {"bar": "missed, with an error in a change of 13% (15% among films), against a bar of 10% and 69% for predicting no change", "least_change_taken_as_resolved": "17%"}}}, "atoms_in_the_cell": {"Al": 36, "O": 60, "Ti": 3}, "density_g_per_cm3": 2.993, "youngs_modulus_gpa": 141.897, "mean_coordination": 4.59, "mean_bond_length_angstrom": 1.818, "formation_energy_ev_per_atom": -3.206, "static_dielectric_constant": 7.484, "refractive_index": 1.683, "tauc_gap_ev": 4.481, "bulk_modulus_gpa": 108.544, "shear_modulus_gpa": 55.337, "electronic_dielectric_constant": 2.778, "hse06_gap_between_levels_at_gamma_ev": 4.628, "failures": [], "structure_from_the_learned_potential": {"cubic_cell_side_angstrom": 10.477, "positions_angstrom": {"Al": [[0.482, 3.526, 0.598], [2.761, 7.374, 1.151], [5.534, 0.84, 6.954], [1.631, 5.41, 3.324], [0.525, 3.096, 7.755], [9.797, 3.345, 4.7], [3.192, 2.4, 3.249], [10.4, 6.565, 0.682], [10.301, 0.715, 2.514], [4.505, 9.426, 9.69], [3.697, 6.413, 9.034], [6.673, 7.131, 8.868], [3.583, 2.021, 0.328], [10.257, 1.21, 9.685], [5.894, 2.463, 2.332], [8.363, 7.811, 2.937], [0.43, 6.374, 8.062], [1.548, 10.319, 4.496], [2.542, 4.972, 6.483], [10.399, 8.334, 5.674], [9.373, 6.088, 4.87], [7.142, 4.853, 4.217], [8.46, 3.031, 1.95], [9.281, 9.205, 8.376], [2.636, 0.536, 8.325], [5.584, 9.737, 3.863], [3.326, 4.402, 1.159], [5.123, 6.183, 6.279], [2.982, 7.674, 4.487], [3.058, 10.005, 2.152], [8.573, 4.785, 9.637], [4.921, 3.343, 5.365], [7.113, 10.216, 9.112], [1.545, 8.657, 9.291], [2.381, 1.901, 6.167], [5.515, 8.68, 6.656]], "O": [[3.257, 3.485, 5.849], [2.557, 6.948, 2.833], [3.917, 0.809, 9.663], [5.626, 4.96, 5.148], [9.054, 7.239, 1.478], [1.35, 0.326, 6.346], [0.107, 8.15, 8.446], [5.918, 10.02, 5.582], [10.283, 0.293, 4.319], [6.04, 2.484, 6.329], [10.003, 5.861, 9.531], [2.454, 1.391, 4.412], [7.128, 5.713, 9.644], [3.855, 9.261, 3.605], [9.087, 4.069, 0.736], [6.862, 8.863, 2.949], [0.106, 4.975, 4.108], [1.398, 10.132, 2.654], [3.601, 8.931, 0.849], [7.089, 3.716, 2.904], [2.092, 6.88, 8.633], [7.717, 8.535, 8.731], [0.082, 1.682, 0.974], [8.634, 1.998, 5.509], [8.882, 0.029, 9.553], [4.014, 5.51, 7.48], [8.916, 10.18, 2.019], [8.361, 3.928, 8.084], [1.607, 8.623, 5.099], [4.741, 3.222, 1.081], [3.341, 1.243, 1.89], [9.641, 7.825, 4.197], [1.23, 7.812, 0.421], [1.098, 4.781, 7.454], [9.687, 2.52, 3.11], [5.871, 0.664, 2.832], [10.11, 6.733, 6.414], [6.186, 9.925, 0.107], [4.824, 2.724, 3.759], [3.535, 5.947, 0.347], [7.754, 6.403, 3.882], [4.414, 7.681, 5.629], [0.564, 2.749, 5.87], [5.532, 9.749, 8.065], [0.043, 3.05, 9.439], [2.038, 2.209, 7.935], [3.796, 0.909, 6.848], [8.494, 4.491, 5.302], [9.412, 9.546, 6.613], [6.354, 7.133, 7.065], [3.059, 9.245, 8.596], [1.092, 0.036, 9.314], [2.736, 4.067, 2.835], [0.92, 5.21, 1.457], [2.327, 3.266, 0.265], [4.991, 7.582, 9.329], [2.473, 5.968, 5.034], [7.322, 1.828, 1.298], [9.653, 1.647, 7.767], [6.978, 1.174, 8.081]], "Ti": [[7.894, 2.532, 7.139], [7.2, 10.4, 1.651], [10.023, 0.806, 6.094]]}}, "structure_relaxed_by_dft": {"cubic_cell_side_angstrom": 10.48, "positions_angstrom": {"Al": [[0.489, 3.533, 0.595], [2.766, 7.376, 1.151], [5.538, 0.837, 6.943], [1.636, 5.415, 3.329], [0.527, 3.097, 7.76], [9.806, 3.35, 4.702], [3.189, 2.403, 3.244], [10.409, 6.569, 0.684], [10.321, 0.723, 2.517], [4.501, 9.432, 9.69], [3.7, 6.414, 9.029], [6.674, 7.147, 8.873], [3.59, 2.024, 0.322], [10.261, 1.215, 9.7], [5.897, 2.453, 2.331], [8.358, 7.797, 2.945], [0.43, 6.373, 8.069], [1.551, 10.322, 4.497], [2.54, 4.978, 6.486], [10.401, 8.333, 5.691], [9.372, 6.088, 4.878], [7.145, 4.838, 4.226], [8.466, 3.02, 1.949], [9.29, 9.225, 8.399], [2.632, 0.531, 8.318], [5.592, 9.738, 3.862], [3.333, 4.408, 1.157], [5.13, 6.184, 6.277], [2.982, 7.677, 4.49], [3.063, 10.013, 2.15], [8.573, 4.792, 9.653], [4.915, 3.343, 5.361], [7.104, 10.228, 9.118], [1.541, 8.654, 9.289], [2.382, 1.903, 6.168], [5.513, 8.685, 6.657]], "O": [[3.254, 3.487, 5.856], [2.561, 6.957, 2.835], [3.91, 0.808, 9.659], [5.631, 4.956, 5.152], [9.069, 7.25, 1.486], [1.353, 0.33, 6.347], [0.093, 8.143, 8.464], [5.928, 10.025, 5.582], [10.29, 0.3, 4.324], [6.043, 2.481, 6.32], [10.014, 5.851, 9.543], [2.444, 1.4, 4.409], [7.135, 5.731, 9.654], [3.857, 9.273, 3.605], [9.09, 4.063, 0.736], [6.871, 8.863, 2.952], [0.109, 4.979, 4.115], [1.402, 10.146, 2.653], [3.597, 8.937, 0.845], [7.099, 3.696, 2.916], [2.094, 6.879, 8.622], [7.718, 8.552, 8.738], [0.097, 1.687, 0.981], [8.637, 1.995, 5.507], [8.87, 0.048, 9.569], [4.019, 5.51, 7.48], [8.928, 10.206, 2.024], [8.358, 3.922, 8.106], [1.598, 8.624, 5.095], [4.746, 3.224, 1.08], [3.355, 1.245, 1.888], [9.621, 7.834, 4.22], [1.235, 7.805, 0.417], [1.095, 4.779, 7.455], [9.696, 2.522, 3.114], [5.893, 0.66, 2.834], [10.113, 6.727, 6.424], [6.169, 9.937, 0.107], [4.821, 2.715, 3.758], [3.533, 5.951, 0.338], [7.76, 6.383, 3.878], [4.42, 7.685, 5.622], [0.558, 2.745, 5.874], [5.529, 9.762, 8.065], [0.048, 3.042, 9.444], [2.034, 2.203, 7.934], [3.799, 0.912, 6.842], [8.5, 4.483, 5.312], [9.428, 9.553, 6.631], [6.354, 7.141, 7.071], [3.052, 9.246, 8.591], [1.074, 0.027, 9.301], [2.742, 4.072, 2.834], [0.916, 5.21, 1.461], [2.329, 3.268, 0.271], [4.99, 7.592, 9.328], [2.473, 5.972, 5.036], [7.323, 1.826, 1.289], [9.657, 1.655, 7.764], [6.988, 1.168, 8.065]], "Ti": [[7.894, 2.535, 7.14], [7.216, 10.399, 1.65], [10.021, 0.808, 6.094]]}}, "run_times": ["melt and quench on the learned potential PET-MAD-S 1.6 (with VASP's single points, to correct its pressure), 6 runs (99 to 101 atoms): 6,086 to 7,082 s each on 4 vCPUs (AMD EPYC, Intel Xeon).", "r²SCAN+rVV10 relaxation in VASP, 6 runs (99 to 101 atoms): 290 to 433 s each on 16 vCPUs (AMD EPYC, Intel Xeon).", "r²SCAN response to a field in VASP, 4 runs (99 to 101 atoms): 548 to 1,155 s each on 16 vCPUs (AMD EPYC, Intel Xeon).", "r²SCAN+rVV10 force constants in VASP, 4 runs (99 to 101 atoms): 338 to 1,841 s each on 16 vCPUs (AMD EPYC, Intel Xeon).", "r²SCAN+rVV10 elastic constants in VASP, 6 runs (99 to 101 atoms): 629 to 1,058 s each on 16 vCPUs (AMD EPYC, Intel Xeon).", "HSE06 levels in VASP, 4 runs (99 to 101 atoms): 88 to 131 s each on 16 vCPUs (AMD EPYC, Intel Xeon).", "r²SCAN optical spectrum in VASP, 4 runs (99 to 101 atoms): 321 to 488 s each on 16 vCPUs (AMD EPYC, Intel Xeon)."]}